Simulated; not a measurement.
{"formula": "ScMn2B2", "space_group": "I4/mmm", "property": "magnetic ground state among collinear orders", "method": {"name": "r²SCAN", "program": "dft", "known_error": "On metals of V to Ni other than oxides and halides in our tests, it told rightly whether a magnet has a net moment or is an antiferromagnet in 82 of 96, made strong magnets' net moments 14% too large on average, and gave moments to 13 of 22 that have no magnetic order. Its competing phases and elements may have used any of our builds. Put on one zero, their energies agreed within 0.13 meV per atom in nine of ten, but about one magnetic run in fifty ended in another state."}, "notes": ["The moments are spins alone, and a site's is that within a sphere whose radius is about 0.4 of its atom's shortest bond.", "Plain r²SCAN's moments in the antiferromagnetic metals that we tested were about right where the measured ones are large, but 1 to 2 μB too high where those are about 2 μB or less. Plain r²SCAN also gives moments, small or large, to many metals that have no magnetic order."], "caution": "Some of these results are doubtful; see the notes after them.", "structure": {"cell": {"a": 3.448, "c": 9.24}, "sites": [["Sc", "2a", 0, 0, 0], ["Mn", "4d", 0, 0.5, 0.25], ["B", "4e", 0, 0, 0.4034]], "relaxed_in": "r²SCAN", "starting_structure": "a calculated one, made by putting other elements into a structure from the Materials Project or the Crystallography Open Database and relaxing it with the learned potential PET-OMat"}, "values": {"magnetic_order": "antiferromagnetic", "kind_of_order_is_decided_in_this_method": true, "net_moment_μB_per_formula_unit": 0.0, "site_moments_μB": {"Mn": [2.44, -2.44]}, "list_of_orders": [{"order": "the ground state's order (spins opposed in all of the Mn–Mn pairs at 2.44 Å and all at 4.62 Å)", "energy_meV_per_magnetic_atom": -210}, {"order": "spins opposed in all of the Mn–Mn pairs at 2.44 Å and none at 4.62 Å", "energy_meV_per_magnetic_atom": -55}, {"order": "spins opposed in none of the Mn–Mn pairs at 2.44 Å and all at 4.62 Å", "energy_meV_per_magnetic_atom": -31}, {"order": "spins opposed in half of the Mn–Mn pairs at 2.44 Å and none at 4.62 Å", "energy_meV_per_magnetic_atom": -20}, {"order": "parallel spins", "energy_meV_per_magnetic_atom": 0}]}, "ground_state": {"method": "r²SCAN", "program": "dft", "energy_above_hull_meV_per_atom": 53}, "notes_on_the_results": {"notes": ["By their coarse meshes of k-points, the list's energies can be several meV off.", "Spins are opposed in all of the Mn–Mn pairs at 2.44 Å and in none at 3.45 Å. The spins form alternating (101) layers, 1.6 Å apart.", "This is the lowest state found from 21 collinear starts. The list's distances and energies, per Mn, are from rougher runs with fewer k-points, on one structure close to the final one. With the two compared states relaxed and with the full k-points, this state lies 184 meV per Mn below parallel spins. The list leaves out further states, from +49 up."]}}